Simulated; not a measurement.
{"formula": "KSmS2", "space_group": "R-3m", "property": "effective masses", "method": {"name": "r²SCAN+rVV10 without spin–orbit coupling or phonons, as the bare bands' conductivity masses, averaged over each edge's carriers at 300 K", "program": "Our DFT code and BoltzTraP2 26.3.1", "known_error": "We have no test with 4f electrons in the core, and in our tests against HSE06 with spin–orbit coupling, r²SCAN's mean masses were 8% off for the electrons of 12 semiconductors and 13% off for the holes of nine, which were mostly too light."}, "notes": ["A carrier's mass is the harmonic mean over directions.", "The distance to the next band is the least at one k-point, among the states within 0.1 eV of the edge.", "Real 4f levels, which are left out, can lie within the gap, and then take the place of a band edge.", "Spin–orbit coupling splits a degenerate valence top, and can make the holes' density-of-states mass lighter.", "Coordinates of k are in the reciprocal axes of the conventional cell.", "The remaining notes are on the crystal's structure and ground state.", "Sm is calculated as trivalent, with its 4f electrons held in the core, so their moment and levels are left out. Its PAW file is pslibrary's, regenerated with an added f projector that was set by agreement with VASP.", "The gap in r²SCAN+rVV10 is usually too narrow, but the 4f levels that are left out, above all Pr's and Tb's, can really lie inside a wide gap, and make the real one narrower still."], "values": {"electron_mass_mₑ": 0.55, "electron_masses_by_direction_mₑ": {"in the ab plane": 0.5, "along c": 0.72}, "electron_density_of_states_mass_mₑ": 1.4, "effective_density_of_conduction_states_at_300_K_per_cm3": 4.1e+19, "conduction_bottom_at": "zone-boundary point k = (0, 0.5, 1)", "distance_to_the_next_conduction_band_eV": 2.54, "hole_mass_mₑ": 0.88, "hole_masses_by_direction_mₑ": {"in the ab plane": 0.64, "along c": 3.4}, "hole_density_of_states_mass_mₑ": 1.7, "effective_density_of_valence_states_at_300_K_per_cm3": 5.5e+19, "valence_top_at": "Γ", "distance_to_the_next_valence_band_eV": 0.0}, "structure": {"cell": {"a": 4.11, "c": 21.831}, "sites": [["K", "3a", 0, 0, 0], ["Sm", "3b", 0, 0, 0.5], ["S", "6c", 0, 0, 0.2362]], "relaxed_in": "r²SCAN+rVV10", "starting_structure": "a measured one from the Crystallography Open Database"}, "ground_state": {"method": "r²SCAN+rVV10", "program": "our DFT code", "energy_above_hull_meV_per_atom": 0, "magnetic_order_without_4f_moments": "none"}, "notes_on_the_results": {"notes": ["Two bands meet at the valence top."]}, "run_times": {"this_property": ["Our DFT code, r²SCAN+rVV10 single point with band energies, 6 runs (4 atoms, 108 k-points): from 6 s (bands at 58 k-points) to 10 s (bands at 320 k-points) on 4 vCPUs (AMD EPYC), summing to 48 s.", "BoltzTraP2, band interpolation and Boltzmann transport (4 atoms, 4 bands, 681 irreducible k-points): 43 s on 4 vCPUs (AMD EPYC).", "Together these used 6.1 vCPU-minutes."]}}